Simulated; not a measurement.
{"formula": "CaAu6Zn2", "space_group": "P6/mmm", "property": "relaxed structure and formation energy", "method": {"name": "r²SCAN", "program": "our DFT code", "known_error": "On alloys and other crystals with few anions or none in our tests, it missed measured formation enthalpies by 0.05 eV per atom and volumes by 1.5% on average. Its competing phases and elements may have used any of our builds. Put on one zero, their energies agreed within 0.13 meV per atom in nine of ten, but about one magnetic run in fifty ended in another state."}, "notes": ["A learned potential took the relaxation's first steps, and DFT finished it. No distortion of lower symmetry was looked for, except any that an order of spins or orbitals brings, so the crystal may be unstable against one.", "The values with spin–orbit coupling rest on a further run, with no atom moved. All the others leave it out. In our tests on six compounds, our DFT code and VASP differed by 0.01 eV per atom on average in the coupling's effect on the formation energy.", "The hull is built from a list of measured and predicted phases of these elements, in the same method. Most of those were relaxed by a learned potential and then loosely by DFT, which in a few left the potential's cell as it was.", "In our tests the cohesive energies of 22 transition metals missed by 0.4 eV per atom on average, and a compound carries its elements' errors in proportion.", "The states at the Fermi level are averaged over about 0.1 eV.", "The formation energy is relative to fcc Ca, fcc Au and hcp Zn.", "Our list of phases has no other structure of this formula, so none was compared."], "structure": {"cell": {"a": 5.568, "c": 7.07}, "sites": [["Ca", "1a", 0, 0, 0], ["Au", "6i", 0.5, 0, 0.2063], ["Zn", "2d", "1/3", "2/3", 0.5]], "relaxed_in": "r²SCAN", "before_relaxation": {"source": "a calculated one from the Alexandria database", "space_group": "P6/mmm", "cell": {"a": 5.591, "c": 7.28}, "sites": [["Ca", "1a", 0, 0, 0], ["Au", "6i", 0.5, 0, 0.2048], ["Zn", "2d", "1/3", "2/3", 0.5]]}}, "values": {"formation_energy_eV_per_atom": -0.313, "energy_above_hull_meV_per_atom": 100, "cohesive_energy_eV_per_atom": 3.15, "band_gap_eV": 0.0, "states_at_fermi_level_per_eV_per_atom": 0.36, "unenhanced_sommerfeld_coefficient_mJ_per_K2_per_mol_of_atoms": 0.84, "density_g_per_cm3": 11.83, "volume_Å3_per_atom": 21.09, "magnetic_order": "none", "formation_energy_with_spin_orbit_eV_per_atom": -0.325, "band_gap_with_spin_orbit_eV": 0.0, "states_at_fermi_level_with_spin_orbit_per_eV_per_atom": 0.35, "dimensions_of_bonding": 3, "is_polar": false, "nearest_neighbours_Å": {"Au–Zn": 2.63, "Ca–Au": 3.14}, "neighbours": {"Ca": "12 Au at 3.14 Å", "Au": "2 Zn at 2.63 Å, 5 Au (4 at 2.78 and 1 at 2.92 Å) and 2 Ca at 3.14 Å", "Zn": "6 Au at 2.63 Å and 3 Zn at 3.21 Å"}, "lowest_mixture_of_other_formulas": [{"formula": "Ca2Au9Zn3", "space_group": "C2/c", "share_of_atoms": 0.778, "formation_energy_eV_per_atom": -0.488, "structure_is_from": "Alexandria"}, {"formula": "Au3Zn", "space_group": "Cmce", "share_of_atoms": 0.222, "formation_energy_eV_per_atom": -0.149, "structure_is_from": "the Materials Project"}], "energy_above_that_mixture_meV_per_atom": 100}, "notes_on_the_results": {"notes": ["No lower state came from starting with parallel spins."]}, "run_times": {"relaxation_and_ground_state": ["The learned potential PET-MAD, first guess at the structure, which DFT may not use (9 atoms): 12 s on 4 vCPUs (AMD EPYC).", "Our DFT code, r²SCAN single point, 5 runs (9 atoms): from 7 s (245 k-points, light settings) to 22 s (4×4×4 k-mesh, spin-polarised) on 4 vCPUs (Intel Xeon), summing to 70 s.", "Our DFT code, r²SCAN relaxation (9 atoms, 294 k-points, 6 steps): 21 s on 4 vCPUs (Intel Xeon).", "Our DFT code, r²SCAN relaxation (9 atoms, 567 k-points, 5 steps): 16 s on 16 vCPUs (Intel Xeon).", "Our DFT code, r²SCAN single point with band energies (9 atoms, 294 k-points, bands at 114 k-points): 8 s on 16 vCPUs (AMD EPYC).", "Our DFT code, r²SCAN single point with density of states (9 atoms, 108 k-points, 864-point k-mesh for the density of states): 34 s on 4 vCPUs (Intel Xeon).", "Our DFT code, r²SCAN+SOC single point with density of states (9 atoms, 108 k-points, 864-point k-mesh for the density of states): 41 s on 16 vCPUs (Intel Xeon).", "Together these used 26 vCPU-minutes."]}}